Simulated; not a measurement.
{"formula": "ZnIr2S4", "space_group": "Fd-3m", "property": "Seebeck coefficient against doping and temperature", "of": {"carriers": "holes"}, "method": {"name": "Boltzmann equation at a constant relaxation time, on HSE06's bands with spin–orbit coupling, as our own script fitted them to its levels and r²SCAN's", "program": "The DFT code and BoltzTraP2 26.3.1", "known_error": "In our only tests with gaps over 1 eV in r²SCAN, on three oxides and TiCoSb, whose gaps reach 2.2 eV, it fell short of all 14 measured coefficients, typically by a third."}, "notes": ["BoltzTraP2 interpolated the bands from 90 k-points that symmetry leaves distinct, and misses further points near the edges by about 1 meV.", "Each mass is that of one parabolic band with as many holes and the same conductivity or Seebeck coefficient.", "While one sign of carrier conducts, the coefficient depends on how the relaxation time changes with energy, and not on its length. The second set of values has scattering in proportion to the density of states, which in doped crystals missed measurements by more, nearly always falling short, and sometimes had the wrong sign.", "Doping only moves the Fermi level in the static crystal's bands, which is crude at 10²¹ per cm³. Phonon drag and polarons are left out, and whether the crystal can be so doped or so heated isn't calculated.", "The remaining notes are on the crystal's structure and ground state.", "The gap in r²SCAN is typically 20 to 30% too narrow, by our tests."], "caution": "Some of these results are doubtful; see the notes after them.", "structure": {"origin_choice": 2, "cell": {"a": 9.996}, "sites": [["Zn", "8a", 0.125, 0.125, 0.125], ["Ir", "16d", 0.5, 0.5, 0.5], ["S", "32e", 0.2633, 0.2633, 0.2633]], "relaxed_in": "r²SCAN", "starting_structure": "a calculated one from the Open Quantum Materials Database"}, "values": {"net_doping_per_cm3": [1e+18, 1e+19, 1e+20, 1e+21], "seebeck_coefficient_microvolt_per_K": {"300 K": [750, 552, 354, 159], "600 K": [802, 604, 405, 205], "900 K": [827, 628, 430, 229]}, "seebeck_coefficient_with_scattering_by_density_of_states_microvolt_per_K": {"300 K": [752, 554, 358, 173], "600 K": [811, 613, 414, 213], "900 K": [830, 632, 433, 231]}, "conductivity_over_relaxation_time_1e18_per_ohm_m_s": {"300 K": [0.014, 0.14, 1.4, 14], "600 K": [0.014, 0.14, 1.4, 14], "900 K": [0.014, 0.14, 1.4, 14]}, "fermi_level_below_the_valence_band_top_eV": {"300 K": [-0.17, -0.11, -0.05, 0.03], "600 K": [-0.37, -0.26, -0.13, 0.0], "900 K": [-0.59, -0.41, -0.23, -0.04]}, "conductivity_mass_in_electron_masses": {"300 K": [2.0, 2.0, 2.0, 2.1], "600 K": [2.0, 2.0, 2.0, 2.0], "900 K": [2.0, 2.0, 2.0, 2.0]}, "seebeck_mass_in_electron_masses": {"300 K": [7.3, 7.3, 7.3, 6.6], "600 K": [5.5, 5.5, 5.4, 5.0], "900 K": [4.4, 4.4, 4.4, 4.1]}, "highest_power_factor_over_relaxation_time_1e10_W_per_m_K2_s": {"300 K": 34, "600 K": 59, "900 K": 74}, "doping_at_that_power_factor_per_cm3": {"300 K": 9e+20, "600 K": 1e+21, "900 K": 1e+21}, "seebeck_coefficient_at_that_power_factor_microvolt_per_K": {"300 K": 168, "600 K": 205, "900 K": 229}, "gap_of_these_bands_eV": 2.13}, "ground_state": {"method": "r²SCAN", "program": "dft", "energy_above_hull_meV_per_atom": 3, "magnetic_order": "none"}, "notes_on_the_results": {"notes": ["The bands are r²SCAN's, corrected by a fit to HSE06's own levels at 33 k-points. Near the edges the fit misses a point that is left out of it by about 3 meV, on average.", "The bands have a gap of 2.13 eV, against a gap of 1.29 eV in r²SCAN with spin–orbit coupling.", "Within 0.3 eV of their top, the valence bands have maxima at a point near k = (0.89, 0, 0) (3 valleys). Here k is in the reciprocal axes of the conventional cell. Valleys with a barrier of under 15 meV between them count as one.", "The highest power factor is sought among the dopings of 10¹⁷ to 10²¹ per cm³ that give the coefficient the carriers' own sign, and leave the Fermi level within 0.5 eV of the gap. At 600 and 900 K it is still rising at one of those limits."]}, "run_times": {"this_property": ["r²SCAN+SOC single point with band energies, 5 runs (14 atoms, 4×4×4 k-mesh): from 9 s (bands at 16 k-points) to 24 s (bands at 55 k-points) on 16 vCPUs (AMD EPYC), summing to 65 s.", "r²SCAN+SOC single point with band energies (14 atoms, 4×4×4 k-mesh, bands at 3 k-points): 49 s on 4 vCPUs (Intel Xeon).", "Gaussian-process model of a hybrid's correction to the bands, 3 runs: 1 to 2 s each on 4 vCPUs (AMD EPYC), summing to 4 s.", "HSE06+SOC single point with band energies, 2 runs (14 atoms, 16 k-points, light settings): 80 s (bands at 12 k-points) and 2.1 min (bands at 18 k-points) on 16 vCPUs (AMD EPYC).", "BoltzTraP2, band interpolation and Boltzmann transport (14 atoms, 10 bands, 90 irreducible k-points): 5 s on 4 vCPUs (AMD EPYC).", "BoltzTraP2, band interpolation and search for valleys (14 atoms, 10 bands, 90 irreducible k-points): 2 s on 4 vCPUs (AMD EPYC).", "Together these used 77 vCPU-minutes."]}}